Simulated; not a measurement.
{"formula": "Ca2CrTaO6", "space_group": "I4/m", "property": "magnetic ground state among collinear orders", "method": {"name": "r²SCAN+U (U = 1 eV on Cr)", "program": "dft", "known_error": "On oxides and halides with a U in our tests, it told rightly whether a magnet has a net moment or is an antiferromagnet in 158 of 184, missed measured ordered moments by 0.3 μB on average, and gave an order to 10 of 11 that really have none. Its competing phases and elements may have used any of our builds. Put on one zero, their energies agreed within 0.13 meV per atom in nine of ten, but about one magnetic run in fifty ended in another state."}, "notes": ["The moments are spins alone, and a site's is that within a sphere whose radius is about 0.4 of its atom's shortest bond.", "The values with spin–orbit coupling rest on a further run, with no atom moved and the spins started along c. All the others leave it out.", "In our tests on oxides, the gap in r²SCAN with a U missed measured ones by 0.5 eV on average, and was about as often too wide as too narrow."], "caution": "Some of these results are doubtful; see the notes after them.", "values": {"magnetic_order": "antiferromagnetic", "kind_of_order_is_decided_in_this_method": true, "net_moment_μB_per_formula_unit": 0.0, "site_moments_μB": {"Cr": [2.37, -2.37]}, "with_spin_orbit": {"sizes_of_spin_moments_μB": {"Cr": 2.37}}, "without_it_on_the_same_k_points": {"sizes_of_spin_moments_μB": {"Cr": 2.37}}, "list_of_orders": [{"order": "the ground state's order (spins opposed in none of the Cr–Cr pairs at 5.42 Å and all at 5.49 Å)", "energy_meV_per_magnetic_atom": -17.0}, {"order": "spins opposed in all of the Cr–Cr pairs at 5.42 Å and half at 5.49 Å", "energy_meV_per_magnetic_atom": -12.2}, {"order": "spins opposed in half of the Cr–Cr pairs at 5.42 Å and half at 5.49 Å", "energy_meV_per_magnetic_atom": -11.8}, {"order": "parallel spins", "energy_meV_per_magnetic_atom": 0}]}, "structure": {"cell": {"a": 5.425, "c": 7.851}, "sites": [["Ca", "4d", 0, 0.5, 0.25], ["Cr", "2a", 0, 0, 0], ["Ta", "2b", 0, 0, 0.5], ["O", "4e", 0, 0, 0.2496], ["O", "8h", 0.1885, 0.3118, 0]], "relaxed_in": "r²SCAN+U (U = 1 eV on Cr)", "starting_structure": "a calculated one from the Open Quantum Materials Database"}, "ground_state": {"method": "r²SCAN+U", "program": "dft", "energy_above_hull_meV_per_atom": 27}, "notes_on_the_results": {"notes": ["By their coarse meshes of k-points, the list's energies can be several meV off.", "The crystal lies 27 meV per atom above another structure of this formula, one from the Materials Project in space group P2_1/c.", "Spins are parallel out to 5.42 Å, and opposed in all of the Cr–Cr pairs at 5.49 Å and in none at 7.67 Å. The spins form alternating (001) layers, 3.9 Å apart.", "This is the lowest state found from five collinear starts. The list's distances and energies, per Cr, are from rougher runs with fewer k-points, on the structure relaxed from parallel spins. With the full k-points, and relaxed only where that promised a gain, this state lies 17.0 meV per Cr below parallel spins. Relaxing this order promised next to no gain, so its structure is the one to which the parallel start relaxed. The list leaves out the state without moments, which lies at +2985."]}}